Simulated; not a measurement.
{"formula": "ZrNi2Rh", "space_group": "P4/mmm", "property": "Bader charges", "method": {"name": "r²SCAN, with Bader's analysis of the density", "program": "our DFT code", "known_error": "In our tests on over 100 crystals, our DFT code's and VASP's mean charges of an element differed by 0.01 e in the median, and by about 0.3 e at most, in perchlorates, where our DFT code's match a calculation with all the electrons."}, "notes": ["A Bader charge is not an oxidation state: in a salt it's usually smaller, and in an alloy it also counts how the atoms share the space.", "Our own script averages the atoms' charges, and gives any maximum of the density on a bond between two like atoms of a non-metal or metalloid to those atoms.", "Electrons between the atoms, as in an electride, count as an atom's unless the density has a maximum there."], "caution": "The crystal's structure or ground state is in some doubt; see the notes after the results.", "structure": {"cell": {"a": 3.771, "c": 3.851}, "sites": [["Zr", "1a", 0, 0, 0], ["Ni", "2e", 0, 0.5, 0.5], ["Rh", "1c", 0.5, 0.5, 0]], "relaxed_in": "r²SCAN", "starting_structure": "a calculated one from the Alexandria database"}, "values": {"mean_charges_e": {"Zr": 1.64, "Ni": -0.38, "Rh": -0.88}, "mean_basin_volumes_Å3": {"Zr": 11.9, "Ni": 12.9, "Rh": 17.1}}, "ground_state": {"method": "r²SCAN", "program": "our DFT code", "energy_above_hull_meV_per_atom": 0, "magnetic_order": "ferromagnetic"}, "notes_on_the_results": {"notes": ["The remaining notes are on the crystal's structure and ground state.", "DFT often gives a metal weak moments that the real one lacks, so this one's may not be real."]}, "run_times": {"this_property": ["Our DFT code, r²SCAN single point with Bader charges (4 atoms, 3,718 k-points, spin-polarised): 66 s on 4 vCPUs (AMD EPYC)."]}}